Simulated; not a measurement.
{"formula": "GeIrO4", "space_group": "Cmmm", "property": "plasma frequency and Fermi velocity", "method": {"name": "r²SCAN", "program": "The DFT code and BoltzTraP2 26.3.1", "known_error": "In our tests on 28 metals, its plasma frequencies missed the measured ones by 13% in the median and were mostly too high, most of all in the magnets Fe and FeSn, at 1.7 and 2.6 times the measured."}, "notes": ["BoltzTraP2 interpolated the bands from 1219 irreducible k-points. The sums over the Fermi surface are at 300 K, without spin–orbit coupling, averaged over magnetic domains. The plasma frequency is Drude's, unscreened. All electrons are taken to have one mean free path λ, which isn't calculated. Correlations that make electrons heavier are left out.", "These are the figures of the magnetic order that is given, and can change much with that order.", "The remaining notes are on the crystal's structure and ground state.", "Without a U, r²SCAN can turn an insulating oxide or halide with moments into a metal.", "The magnetic orders were compared without spin–orbit coupling, which is strong on Ir, and can change which is lowest.", "r²SCAN can give a metal moments that are too large, or that the real one lacks, and can choose the wrong order."], "caution": "Some of these results are doubtful; see the notes after them.", "values": {"plasma_frequency_eV": 1.36, "rms_fermi_velocity_1e5_m_per_s": 1.68, "resistivity_times_mean_free_path_1e-16_ohm_m2": 48.1, "lowest_plasma_frequency_eV": 1.22, "highest_plasma_frequency_eV": 1.55, "resistivity_times_mean_free_path_along_best_axis_1e-16_ohm_m2": 44.6, "resistivity_times_mean_free_path_along_worst_axis_1e-16_ohm_m2": 53.4}, "structure": {"cell": {"a": 6.296, "b": 6.34, "c": 3.033}, "sites": [["Ge", "2a", 0, 0, 0], ["Ir", "2c", 0.5, 0, 0.5], ["O", "4g", 0.2986, 0, 0], ["O", "4j", 0, 0.1868, 0.5]], "relaxed_in": "r²SCAN", "starting_structure": "a calculated one from the Open Quantum Materials Database"}, "ground_state": {"method": "r²SCAN", "program": "dft", "energy_above_hull_meV_per_atom": 99, "magnetic_order": "antiferromagnetic", "kind_of_order_is_decided_in_this_method": false}, "notes_on_the_results": {"notes": ["The plasma frequency is 1.55 eV along c, 1.30 along b and 1.22 along a, with a root mean square of 1.36. On their own k-mesh, these sums have 0.25 states per eV and atom at the Fermi level.", "The resistivity times λ is 44.6 × 10⁻¹⁶ Ω m² along c, 47.2 along b and 53.4 along a, with a harmonic mean of 48.1.", "In this method it has few carriers, whose number rests on a slight overlap of the bands, so these figures are only rough.", "The remaining notes are on the crystal's structure and ground state.", "The magnetic order is undecided, since the lowest states are too close to rank with confidence.", "Spin–orbit coupling takes the ground state's density of states at the Fermi level from 0.24 to 0.31 per eV per atom."]}, "run_times": {"this_property": ["r²SCAN single point with band energies, 6 runs (12 atoms, 720 k-points, spin-polarised): from 20 s (bands at 320 k-points) to 47 s (bands at 174 k-points) on 16 vCPUs, summing to 3.1 min.", "BoltzTraP2, band interpolation and Boltzmann transport, 3 runs (12 atoms, 6 bands): from 3 s (174 irreducible k-points) to 8 s (1,219 irreducible k-points) on 4 vCPUs, summing to 15 s.", "Together these used 50 vCPU-minutes."]}}